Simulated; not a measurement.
{"formula": "Cs2Gd2TeS3", "space_group": "P3m1", "property": "altermagnetism and spin splitting", "method": {"name": "r²SCAN+rVV10", "program": "dft", "known_error": "Its classing of a given order agreed with a second analysis for all 137 antiferromagnets in our tests, so it is as sure as the calculated order and structure."}, "notes": ["These values belong to the calculated collinear order, which may well not be the real one, and another order would have others.", "The values leave out spin–orbit coupling.", "The remaining notes are on the crystal's structure and ground state.", "The gap in r²SCAN+rVV10 is typically 20 to 30% too narrow, by our tests.", "With spin–orbit coupling a gap in r²SCAN+rVV10 is usually too narrow, so it needn't be nearer the real one than the gap without.", "r²SCAN+rVV10 can choose the wrong magnetic order, or give one to a crystal that really has none."], "caution": "The crystal's structure or ground state is in some doubt; see the notes after the results.", "values": {"is_altermagnet": false, "largest_spin_moment_within_a_sphere_μB": 6.98}, "structure": {"cell": {"a": 4.197, "c": 16.502}, "sites": [["Cs", "1a", 0, 0, 0], ["Cs", "1b", "1/3", "2/3", 0.4786], ["Gd", "1c", "2/3", "1/3", 0.2391], ["Gd", "1c", "2/3", "1/3", 0.7618], ["Te", "1a", 0, 0, 0.6476], ["S", "1a", 0, 0, 0.3262], ["S", "1b", "1/3", "2/3", 0.1514], ["S", "1b", "1/3", "2/3", 0.847]], "relaxed_in": "r²SCAN+rVV10", "starting_structure": "a calculated one from the Open Quantum Materials Database"}, "ground_state": {"method": "r²SCAN+rVV10", "program": "dft", "energy_above_hull_meV_per_atom": 25, "magnetic_order": "antiferromagnetic", "kind_of_order_is_decided_in_this_method": false}, "notes_on_the_results": {"notes": ["In the calculated order, spins are opposed in 2/3 of the Gd1–Gd1 pairs at 4.20 Å and in 2/3 of the Gd2–Gd2 pairs at 4.20 Å. An element's sites are numbered as they come in the structure. The real crystal's pattern can be another.", "It isn't an altermagnet, since a translation takes one spin's atoms to the other's, which makes the two spins' bands the same at every k-point. None of the orders that were searched is one.", "The remaining notes are on the crystal's structure and ground state.", "The magnetic order is undecided, since the lowest states are too close to rank with confidence.", "The gap depends on the order: in r²SCAN+rVV10 and on the same k-points, another state, with a net moment of 7.0 μB per formula unit, has a gap that is 0.21 eV narrower."]}}